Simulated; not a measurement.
{"fragment": "CH", "formula": "CH", "covered_by": "Si*, 12 in the cell, or 10.4 a nm²", "face": "NiSi(111)", "about": "Part of a network of reactions for the thermal atomic layer deposition of NiSi on itself. The slab was cut from the crystal at rev-vdW-DF2's lattice (a = 5.156, b = 3.364, c = 5.600 Å), and is 8.2 Å thick, with its lowest 57% of atoms held and Ni and Si outermost. In rev-vdW-DF2 it had the lowest surface energy, by only 1 to 3%, of 39 endings of 9 low-index faces that aren't polar, each in its smallest cell, at chemical potentials midway between those of the film's equilibria with its two neighbouring solids. In rev-vdW-DF2's tests of this slab with Cl, CO and an adatom, a finer k-mesh than the energies' moved an energy of adsorption by up to 0.01 eV (0.8%), a wider cell (where the site was the same) by 0.009 eV (0.7%), and more held layers by 0.03 eV (2.3%), where the percentages are of those energies' mean size.", "method": "Plane-wave PAW DFT in our DFT code. rev-vdW-DF2 made the structures and vibrations, from starts that learned potentials proposed, and r²SCAN+rVV10, optB88-vdW and RPBE are single points on those structures. optB88-vdW is close kin to rev-vdW-DF2, so their agreement shows little. RPBE has no dispersion, so it binds large fragments too weakly, to the slab and to each other. A star marks what is adsorbed. Energies are electronic, with no zero-point energy unless they say so. PET-MAD ran with D3 dispersion. The slab is Ni42Si48, with its lowest 51 atoms held, in a cell of 1.16 nm² by 25 Å, with a dipole correction. Its k-mesh is 2×2 shifted for structures and 3×3 shifted for energies, which are extrapolated from a Gaussian smearing of 0.2 eV. Each energy had a search for lower electronic states. rev-vdW-DF2's also tested for a magnet, and the other methods have spin only where it found one. In a bond or a structure the slab's atoms are marked (s) and the layer's (l), and z is from the slab's highest atom under the layer alone. Atoms count as bonded within 1.22 times the sum of their covalent radii plus 0.1 Å, and hollows of different stacking aren't told apart. Wavenumbers are with the slab held still, so by the reduced mass the stretch of a bond to one of its atoms is too low, by up to about half where that atom is much the lighter. The layer is held still too, so the stretch of a heavy atom's bond to one of its light atoms can be several times too low. The layer serves as the surface. Its atoms stay near their places in the lowest arrangement found in which all touch the slab, and none of the slab's moves by over about 1.8 Å. Each energy is taken against that layer alone. Whatever the equation names is added to the whole layer. Whether such a layer would form, or last at a process's temperature, isn't tested here.", "the_layer_alone_in_rev-vdW-DF2": {"copies_by_their_bonds": {"Si to 1 Ni and 2 Si": 4, "Si to 2 Si": 4, "Si to 2 Ni and 1 Si": 1, "Si to 1 Ni and 1 Si": 1, "Si to 1 Si": 1, "Si to 1 Ni and 3 Si": 1}, "contacts_of_bonding_length_between_copies": {"Si–Si": 14}}, "known_errors": ["Against 9 binding energies of H, O and small molecules on Ru, Rh and Ir, derived from measurements, the mean absolute error was 0.33 eV (29% of the mean size) in rev-vdW-DF2, 0.49 (43%) in r²SCAN+rVV10, 0.33 (29%) in optB88-vdW and 0.29 (25%) in RPBE. In rev-vdW-DF2, all of them were too strong. RPBE's error is mostly that of NH₃ and two alkanes, which it binds too weakly or not at all. In rev-vdW-DF2, 7 differences between them of over 0.2 eV (0.61 on average) were 25% off, and 100% had the right sign. So rev-vdW-DF2 missed our pass mark (0.2 eV and 25%, with differences under 50% off and 85% right in sign). Trends between faces are barely tested. No measured case had a halogen, a precursor or a large ligand, or was on Mo or a compound.", "That check is of clean faces. Among spectators only two values were checked, water's binding among O on Ru and CO's barrier to burning among O on Rh (with 0.44 of a layer, against the measured 0.5), and the mean absolute error was 0.18 eV (20% of the mean size) in rev-vdW-DF2, 0.33 (37%) in r²SCAN+rVV10, 0.18 (21%) in optB88-vdW and 0.27 (30%) in RPBE. These are too few for a pass.", "A lower arrangement may exist. A fragment that is no step's reactant has seldom had such a start.", "Of 161 random states and tops on covered faces, a search twice as long from another seed found one lower by over 0.1 eV for 29 (18%), by 1.12 eV at most, and only a higher one for 25. It found one for 1 of the 2 that had none.", "In 14 random cases with no spin in the narrower cells, VASP's r²SCAN+rVV10 gave the saddles' heights over their two ends within 0.008 eV of this program's on average (1.0% of their mean size), and 0.04 eV at worst."], "search": "The learned potential PET-MAD relaxed 32 starts, and then 16 changes to the lowest. Another learned potential relaxed the lowest again, with more starts. DFT relaxed 2 of the proposed structures.", "reaction": "CH4(g) → CH* + 1.5 H2(g)", "its_energy_eV": {"covered": {"rev-vdW-DF2": 0.4, "r²SCAN+rVV10": 0.3, "optB88-vdW": 0.37, "RPBE": 0.87, "range": "0.57 eV, 118% of their mean size (0.10 eV without RPBE)", "signs": "agree"}, "clean": {"rev-vdW-DF2": 0.94, "r²SCAN+rVV10": 0.95, "optB88-vdW": 0.96, "RPBE": 1.3}}, "rise_from_the_clean_face_eV": {"rev-vdW-DF2": -0.54, "r²SCAN+rVV10": -0.64, "optB88-vdW": -0.58, "RPBE": -0.43, "range": "0.21 eV, 38% of their mean size (0.10 eV without RPBE)", "signs": "agree"}, "in_rev-vdW-DF2": {"bonded": "C to 3 Si", "bonded_on_the_clean_face": "C to 1 Ni and 3 Si", "bonds_to_the_slab_Å": {"C1–Si(l)": [1.92, 1.92], "C1–Si(s)": [1.97]}, "own_bonds_Å": {"C1–H2": 1.1}, "bader_charge_e": -1.85, "bader_charges_e": {"C1": -1.9, "H2": 0.05}, "work_function_eV": {"the_layer_alone": 4.71, "with_it": 4.48}, "wavenumbers_cm-1": "464 530 591 872 913 2941", "structure_Å": "C1 0.00 0.00 1.39; H2 0.42 -0.56 2.25; Si(s) 0.80 -0.64 -0.29; Si(l) 0.42 1.87 1.27; Si(l) -1.90 -0.19 1.24"}, "run_times": ["a search for a fragment's layers with the learned potential PET-MAD (111 atoms): 1,681 s on 16 vCPUs (AMD EPYC).", "anneals by molecular dynamics, and relaxations with a learned potential, and not DFT (102 atoms): 87 s on one shared H100.", "relaxations with a learned potential, and not DFT, 2 runs (102 to 104 atoms): 1 to 4 s each on one shared H100.", "rev-vdW-DF2 relaxation of a slab in our DFT code, 7 runs (102 to 104 atoms): 51 to 170 s each on 16 vCPUs (AMD EPYC, Intel Xeon).", "rev-vdW-DF2 single point on a slab in our DFT code, with a search for lower electronic states, 3 runs (102 to 104 atoms): 57 to 886 s each on 16 vCPUs (AMD EPYC, Intel Xeon).", "a search for a fragment's poses with the learned potential PET-MAD (104 atoms): 303 s on 16 vCPUs (Intel Xeon).", "r²SCAN+rVV10 single point on a slab in our DFT code, with a search for lower electronic states, 2 runs (102 to 104 atoms): 127 to 565 s each on 16 vCPUs (AMD EPYC, Intel Xeon).", "optB88-vdW single point on a slab in our DFT code, with a search for lower electronic states, 2 runs (102 to 104 atoms): 44 to 231 s each on 16 vCPUs (AMD EPYC, Intel Xeon).", "RPBE single point on a slab in our DFT code, with a search for lower electronic states, 2 runs (102 to 104 atoms): 35 to 90 s each on 16 vCPUs (AMD EPYC, Intel Xeon).", "rev-vdW-DF2 force constants of an adsorbate by finite differences in our DFT code (104 atoms): 229 s on 16 vCPUs (AMD EPYC)."]}